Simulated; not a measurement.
{"formula": "Ti8NiSb2", "space_group": "C2/m", "property": "altermagnetism and spin splitting", "method": {"name": "r²SCAN", "program": "dft", "known_error": "Its classing of a given order agreed with a second analysis for all 137 antiferromagnets in our tests, so it is as sure as the calculated order and structure."}, "notes": ["The values leave out spin–orbit coupling.", "The remaining notes are on the crystal's structure and ground state.", "r²SCAN can give a metal moments that are too large, or that the real one lacks, and can choose the wrong order."], "values": {"is_altermagnet": false, "largest_spin_moment_within_a_sphere_μB": 0.68}, "structure": {"cell": {"a": 15.041, "b": 4.679, "c": 5.309, "beta": 91.78}, "sites": [["Ti", "4i", 0.0812, 0, 0.5754], ["Ti", "4i", 0.1563, 0, 0.1138], ["Ti", "4i", 0.2673, 0, 0.6564], ["Ti", "4i", 0.457, 0, 0.7304], ["Ni", "2a", 0, 0, 0], ["Sb", "4i", 0.3473, 0, 0.1873]], "relaxed_in": "r²SCAN", "starting_structure": "a calculated one from the Alexandria database"}, "ground_state": {"method": "r²SCAN", "program": "dft", "energy_above_hull_meV_per_atom": 79, "magnetic_order": "antiferromagnetic"}, "notes_on_the_results": {"notes": ["In the calculated order, spins are parallel out to 2.91 Å, and opposed in all of the Ti3–Ti3 pairs at 4.38 Å and in none at 4.68 Å. That leaves out the Ti atoms with smaller moments. An element's sites are numbered as they come in the structure. The real crystal's pattern can be another.", "It isn't an altermagnet, since a translation takes one spin's atoms to the other's, which makes the two spins' bands the same at every k-point. None of the orders that were searched is one."]}}